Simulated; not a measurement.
{"formula": "NaVO2F2", "space_group": "P2_1", "property": "point defect", "of": {"defect": "Cl on O's site", "site": ["O", "2a", 0.2162, 0.0427, 0.5582]}, "method": {"name": "DD-RSH-CAM supercell at one k-point, with the atoms held where r²SCAN left them after a search in PBEsol, and corrected for its size", "program": "Our DFT code for the hybrid's energies, with VASP 6.6.1 for the search and the defect's orbitals, our DFT code for the band gap and the permittivities, and pydefect 0.10.1 for the correction", "known_error": "Seventeen donors' levels were 0.19 eV from measured ones on average, but the six deeper than 0.1 eV were 0.4 off and the worst 1.7. Those checks against measurement, and any on this hybrid's levels in the notes, took its energies from VASP, and weren't repeated with our DFT code's, which are used here."}, "notes": ["Only the nearest neighbours are listed, so longer bonds may be left out.", "The remaining notes are on the crystal's structure and ground state.", "In a chromate or an alkali metal's vanadate, the gap in r²SCAN can be too wide, as four were by 15 to 23% in our tests."], "caution": "Some of these results are doubtful; see the notes after them.", "structure": {"cell": {"a": 6.38, "b": 3.532, "c": 7.151, "beta": 109.55}, "sites": [["Na", "2a", 0.1294, 0, 0.2143], ["V", "2a", 0.3638, 0.0394, 0.7854], ["O", "2a", 0.2162, 0.0427, 0.5582], ["O", "2a", 0.4065, 0.5116, 0.8598], ["F", "2a", 0.1237, 0.9988, 0.8873], ["F", "2a", 0.3587, 0.4985, 0.2423]], "relaxed_in": "r²SCAN", "starting_structure": "a measured one from the Crystallography Open Database"}, "values": {"host_band_gap_eV": 6.22, "stable_charges": [1, 0], "further_charges_may_be_stable": true, "transition_levels": [{"charges": "+1/0", "above_valence_band_eV": 2.57, "below_conduction_band_eV": 3.66}]}, "ground_state": {"method": "r²SCAN", "program": "our DFT code", "energy_above_hull_meV_per_atom": 0, "magnetic_order": "none"}, "notes_on_the_results": {"notes": ["Charges from +1 to −1 were calculated, in a supercell of 72 atoms whose images lie 9.5 Å apart. There, at one mean-value k-point, away from Γ, VASP relaxed ten defect structures with PBEsol, and then, with r²SCAN, the best at each charge that the defect held. A relaxation stops, often at its first step in the second functional, once it is predicted to gain under 4 meV more in the first or 8 meV in the second, and that gain is counted. One that runs out of steps may have up to 50 meV left. The size correction (after Kumagai and Oba) uses a static permittivity of 6 to 23 by axis. Of two sites it is on the one that is lowest at a charge of +1, by 0.97 eV in PBEsol. Its other charges were started only there, and on another site its levels may differ.", "VASP then ran DD-RSH-CAM on two of the defect's structures and on the perfect cell, with the atoms held. Those are the states that were stable in r²SCAN or might become so, and the hybrid hasn't tested any other charge. The valence-band top is the perfect cell's highest level, moved by r²SCAN's step from its k-point to the true top, and the gap of 6.2 eV is DD-RSH-CAM's by our DFT code. DD-RSH-CAM's share of exact exchange falls from 100% at short range to 31% at long range, which is the inverse of the crystal's electronic permittivity, and is half way between at 0.4 Å. Where a band edge is made of d levels whose shell isn't full, DD-RSH-CAM's gap can be far too wide: by 1 to 3 eV in the monoxides from MnO to NiO (Liu et al., 2020, J. Phys.: Condens. Matter 32, 015502). In our tests it is 0.7 eV too wide in TiO₂, whose shell is empty, and in LiCoO₂, whose cobalt has no moment, it is 6.5 eV where HSE06 gives 4.2. Our DFT code then ran each of VASP's DD-RSH-CAM supercells again, with its own PAW files, starting from VASP's spins, and sought no other spin. The hybrid's energies and forces, the potentials for its size corrections and the perfect cell's levels are all our DFT code's. VASP's runs give only the shapes and heights of the defect's orbitals, which decide whether a state counts, and the atoms' shares of the spin.", "As the Fermi level rises through the gap, the defect's charge goes from +1 to 0. (+1/0) lies 2.57 eV above the valence-band top and 3.66 eV below the conduction-band bottom. No negative state was found to be stable in the gap.", "Counting from the valence-band top, the study from r²SCAN's energies, in HSE06's gap of 3.9 eV, has (+1/0) at 2.56 eV. That puts (+1/0) 1.30 eV below HSE06's conduction-band bottom. That study's figures are by VASP.", "At a charge of +1, it has 1 V at 2.24 Å and 1 Na at 2.56 Å, where O had 1 V at 1.58 Å and 1 Na at 2.34 Å, and lies 0.4 Å off the site. At a charge of 0, with one unpaired electron and 80% of the atoms' spin on one V, it has 1 V at 2.25 Å and 1 Na at 2.52 Å, where O had 1 V at 1.58 Å and 1 Na at 2.34 Å, and lies 0.5 Å off the site.", "At a charge of +1, DD-RSH-CAM leaves a force of 3.5 eV/Å, net of any in the perfect cell, on an atom, so that state might gain up to some tenths of an eV by relaxing.", "At a charge of −1 the extra electrons spread widely from each of the search's usual starting structures that settled in PBEsol, whose conduction band lies too low. So three distorted starting structures were relaxed again at a k-point where that band lies 0.07 eV higher. None gave a settled structure with those electrons localised in the gap. A DX centre isn't ruled out."]}, "run_times": {"this_property": ["Our DFT code, r²SCAN DFPT permittivity and Born charges with their ground state (12 atoms, 60 k-points, further k-points of its own for the field's response): 14 s on 16 vCPUs (AMD EPYC).", "Our DFT code, RPA@r²SCAN dielectric matrix at one q-point with its ground state (12 atoms, 4 k-points, 633 empty bands, 150 eV screening cutoff): 13 s on 16 vCPUs (AMD EPYC).", "Our DFT code, DD-RSH-CAM single point (12 atoms, 60 k-points): 53 s on 16 vCPUs (AMD EPYC).", "Our DFT code, DD-RSH-CAM's screened stand-in single point with band energies (12 atoms, 60 k-points, bands at 4 k-points): 72 s on 16 vCPUs (AMD EPYC).", "Our DFT code, r²SCAN single point (12 atoms, 60 k-points): 9 s on 4 vCPUs (AMD EPYC).", "Our DFT code, HSE06 single point with band energies (12 atoms, 60 k-points, bands at 4 k-points): 59 s on 16 vCPUs (AMD EPYC).", "Our DFT code, r²SCAN single point with band energies (12 atoms, 128 k-points, bands at 4 k-points): 13 s on 4 vCPUs (AMD EPYC).", "Our DFT code, r²SCAN DFPT Γ-point phonons, permittivity and Born charges with their ground state (12 atoms, 60 k-points, further k-points of its own for the field's response): 30 s on 16 vCPUs (AMD EPYC).", "pydefect, finite-size charge corrections, 11 runs: 2 to 3 s each on 4 vCPUs (AMD EPYC), summing to 32 s.", "Our DFT code, DD-RSH-CAM single point of a supercell, 3 runs (72 atoms, 1 k-point): from 85 s to 6.8 min (spin-polarised) on 4 vCPUs (Intel Xeon), summing to 11 min.", "Its runs, timed or not, include those on the perfect crystal, and the semilocal search for the defect's structures."]}}